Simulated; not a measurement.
{"formula": "La2MgWO6", "space_group": "P-1", "property": "electric field gradients and quadrupole couplings", "method": {"name": "r²SCAN+U (U = 3 eV on W)", "program": "dft", "known_error": "In our tests on 74 crystals, none a known magnet or with a U, 83 quadrupole couplings lay typically 10% from the measured ones, but small ones can be far off, and in four salts with nearly degenerate d orbitals Fe's Mössbauer splittings were mostly 1.6 to 3 times too large."}, "notes": ["The gradients are for atoms at rest. Vzz is the tensor's principal value of largest size. A coupling is the size of eQVzz/h, for the isotope's tabulated quadrupole moment Q (Stone, IAEA, INDC(NDS)-0833, 2021). A site's number counts its element's sites in the structure's order.", "Spin–orbit coupling is left out, which can move the gradients at and beside W. In our tests it moved some heavy elements' by next to nothing, and Bi's in Bi₂Se₃ by over half.", "We haven't compared a gradient at W with measurement, so the known error doesn't cover it.", "The gradients are those of the magnetic state, whose order, uneven filling of the orbitals or slight distortion can give a site a gradient or an asymmetry that the structure's symmetry forbids. Where it makes a site's atoms differ, the largest is given. An NQR line leaves out the hyperfine field of that order, which would split it.", "The remaining notes are on the crystal's structure and ground state.", "The gap in r²SCAN+U may be too narrow, but a U on Mo or W can also open a gap in a crystal that is really a metal.", "The magnetic orders were compared without spin–orbit coupling, which is strong on W, and can change which is lowest.", "r²SCAN+U can choose the wrong magnetic order, or give one to a crystal that really has none."], "caution": "Some of these results are doubtful; see the notes after them.", "values": {"sites": {"La": {"Vzz_1e21_V_per_m2": -12.5, "asymmetry": 0.83, "Vzz_axis": "towards a neighbouring O", "isotope": "139La", "quadrupole_coupling_size_MHz": 62.1, "highest_NQR_line_MHz": 12.3}, "Mg": {"Vzz_1e21_V_per_m2": 0.71, "asymmetry": 0.63, "isotope": "25Mg", "quadrupole_coupling_size_MHz": 3.42, "highest_NQR_line_MHz": 0.963}, "W": {"Vzz_1e21_V_per_m2": -18.2, "asymmetry": 0.62}, "O1": {"Vzz_1e21_V_per_m2": 2.64, "asymmetry": 0.11, "isotope": "17O", "quadrupole_coupling_size_MHz": 1.64, "highest_NQR_line_MHz": 0.49}, "O2": {"Vzz_1e21_V_per_m2": 1.77, "asymmetry": 0.8, "isotope": "17O", "quadrupole_coupling_size_MHz": 1.1, "highest_NQR_line_MHz": 0.3}, "O3": {"Vzz_1e21_V_per_m2": -2.05, "asymmetry": 0.6, "isotope": "17O", "quadrupole_coupling_size_MHz": 1.27, "highest_NQR_line_MHz": 0.358}}}, "structure": {"cell": {"a": 5.553, "b": 5.602, "c": 5.624, "alpha": 61.64, "beta": 61.52, "gamma": 60.45}, "sites": [["La", "2i", 0.2486, 0.2612, 0.237], ["Mg", "1a", 0, 0, 0], ["W", "1h", 0.5, 0.5, 0.5], ["O", "2i", 0.19, 0.3081, 0.8019], ["O", "2i", 0.2507, 0.8393, 0.6523], ["O", "2i", 0.3184, 0.7055, 0.1858]], "relaxed_in": "r²SCAN+U (U = 3 eV on W)", "starting_structure": "a calculated one from the Alexandria database"}, "ground_state": {"method": "r²SCAN+U", "program": "dft", "energy_above_hull_meV_per_atom": 40, "magnetic_order": "antiferromagnetic"}, "notes_on_the_results": {"notes": ["Where the asymmetry is near 1, Vzz's sign and axis say little.", "The remaining notes are on the crystal's structure and ground state.", "The lowest calculated mixture of competing phases rests on the fitted energy of W, with which that metal's compounds are usually off by 0.1 eV for each of its atoms, and seldom by over 0.3. Alloys and other metal-rich compounds of W are left out in r²SCAN+U, and one of them might lower the mixture.", "The electrons with a U may settle in several states, and this is the lowest that a search found in this cell."]}, "run_times": {"this_property": ["r²SCAN+U single point with electric field gradients (20 atoms, 196 k-points, spin-polarised): 82 s on 16 vCPUs (AMD EPYC)."]}}